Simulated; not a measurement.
{"formula": "NaNbO3", "space_group": "Pmc2_1", "property": "electric field gradients and quadrupole couplings", "method": {"name": "r²SCAN", "program": "dft", "known_error": "In our tests on 74 crystals, 83 quadrupole couplings of various elements lay typically 10% from the measured ones, and within 25% four times in five, though small ones can be far off."}, "notes": ["The gradients are for atoms at rest. Vzz is the tensor's principal value of largest size. A coupling is the size of eQVzz/h, for the isotope's tabulated quadrupole moment Q (Stone, IAEA, INDC(NDS)-0833, 2021). A site's number counts its element's sites in the structure's order.", "The remaining notes are on the crystal's structure and ground state.", "The gap in r²SCAN is typically 20 to 30% too narrow, by our tests."], "caution": "Some of these results are doubtful; see the notes after them.", "structure": {"cell": {"a": 7.735, "b": 5.51, "c": 5.579}, "sites": [["Na", "2a", 0, 0.2392, 0], ["Na", "2b", 0.5, 0.2405, 0.0354], ["Nb", "4c", 0.2506, 0.2564, 0.5156], ["O", "2a", 0, 0.1854, 0.4886], ["O", "2b", 0.5, 0.3172, 0.4646], ["O", "4c", 0.2174, 0.4591, 0.1947], ["O", "4c", 0.2847, 0.0417, 0.7726]], "relaxed_in": "r²SCAN", "starting_structure": "a calculated one from the Materials Project"}, "values": {"sites": {"Na1": {"Vzz_1e21_V_per_m2": 1.1, "asymmetry": 0.85, "Vzz_axis": "at 66° to its shortest bond (to O)", "isotope": "23Na", "quadrupole_coupling_size_MHz": 2.76, "highest_NQR_line_MHz": 1.54}, "Na2": {"Vzz_1e21_V_per_m2": -0.47, "asymmetry": 0.69, "Vzz_axis": "at 27° to its shortest bond (to O)", "isotope": "23Na", "quadrupole_coupling_size_MHz": 1.19, "highest_NQR_line_MHz": 0.642}, "Nb": {"Vzz_1e21_V_per_m2": 2.9, "asymmetry": 0.74, "isotope": "93Nb", "quadrupole_coupling_size_MHz": 22.4, "highest_NQR_line_MHz": 3.57}, "O1": {"Vzz_1e21_V_per_m2": 2.02, "asymmetry": 0.38, "isotope": "17O", "quadrupole_coupling_size_MHz": 1.25, "highest_NQR_line_MHz": 0.364}, "O2": {"Vzz_1e21_V_per_m2": 2.09, "asymmetry": 0.47, "isotope": "17O", "quadrupole_coupling_size_MHz": 1.3, "highest_NQR_line_MHz": 0.374}, "O3": {"Vzz_1e21_V_per_m2": 1.44, "asymmetry": 0.89, "isotope": "17O", "quadrupole_coupling_size_MHz": 0.894, "highest_NQR_line_MHz": 0.241}, "O4": {"Vzz_1e21_V_per_m2": 0.93, "asymmetry": 0.23, "isotope": "17O", "quadrupole_coupling_size_MHz": 0.574, "highest_NQR_line_MHz": 0.171}}}, "measured": ["The measured quadrupole coupling of its Na atoms is 2.1 MHz, for ²³Na, the larger of two sites, by nuclear magnetic resonance, on a sample made by solid-state synthesis (quoted by Lynch, thesis, 2017).", "The measured quadrupole coupling of its Nb atoms is 20.3 MHz, for ⁹³Nb, by nuclear magnetic resonance (quoted by Lynch, thesis, 2017).", "The measured asymmetry of the field gradient of its Nb atoms is 0.7 ± 0.1, by nuclear magnetic resonance (quoted by Lynch, thesis, 2017)."], "ground_state": {"method": "r²SCAN", "program": "dft", "energy_above_hull_meV_per_atom": 0, "magnetic_order": "none"}, "notes_on_the_results": {"notes": ["Where the asymmetry is near 1, Vzz's sign and axis say little."]}, "run_times": {"this_property": ["r²SCAN single point with electric field gradients (20 atoms, 150 k-points): 30 s on 4 vCPUs (AMD EPYC)."]}}